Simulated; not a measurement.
{"formula": "HoVO4", "space_group": "I4_1/amd", "property": "the elastic constants, and the bulk, shear and Young's moduli", "method": {"name": "small strains, starting from the crystal as relaxed in r²SCAN", "program": "VASP 6.6.1", "run_in": "r²SCAN", "as_run": ["VASP strained the relaxed crystal, in r²SCAN."], "in_general": "The cell is strained slightly along each independent direction, its atoms are relaxed, and the elastic constants are read from the stresses, in the ground state's own method and magnetic order. The moduli are Hill's means for a dense polycrystal at 0 K. They say how a perfect crystal gives at first, and nothing of when it yields or breaks. Our DFT code, VASP or ABINIT gives the forces and stresses, and our own scripts fit the constants to them. Outside our DFT code they also relax the atoms, and they correct VASP's stress for its cutoff.", "caveats": ["Our PAW files hold the 4f electrons of Ho in the core, as those of a trivalent ion, so its 4f moments and levels are left out unless a method treats that shell by name."]}, "notes": ["VASP strained the relaxed crystal, in r²SCAN."], "caution": "Some of these results are doubtful; see the notes after them.", "values": {"bulk_modulus_in_GPa": 147, "shear_modulus_in_GPa": 55, "Young's_modulus_in_GPa": 147}, "structure": {"origin_choice": 2, "cell": {"a": 7.091, "c": 6.258}, "sites": [["Ho", "4a", 0, 0.75, 0.125], ["V", "4b", 0, 0.25, 0.375], ["O", "16h", 0, 0.0651, 0.2006]], "relaxed_in": "r²SCAN", "starting_structure": "a measured one from the Crystallography Open Database"}, "notes_on_the_results": {"notes": ["Elastic constants in GPa (atoms relaxed under strains of about 1%, x along a and y in the plane of a and b): C₁₁ = 264, C₁₂ = 54.0, C₁₃ = 93.7, C₃₃ = 327, C₄₄ = 49.8, C₆₆ = 19.8.", "A polycrystal, by Hill's mean: bulk modulus 147 GPa, shear modulus 55.0 GPa, Young's modulus 147 GPa, Poisson's ratio 0.33. The crystal is so anisotropic that the mean is only a rough guide, since Reuss's and Voigt's bounds put the shear modulus between 45.3 and 64.7 GPa."]}, "run_times": {"this_calculation": ["The learned potential PET-OMat, finite-difference Hessian to precondition DFT's relaxation, 4 runs (12 atoms): 14 to 15 s each on 4 vCPUs (AMD EPYC), summing to 57 s.", "VASP, r²SCAN relaxation in a fixed cell for the elastic constants, 4 runs (12 atoms, 5×5×5 k-mesh): from 4.2 min (3 steps) to 9.1 min (4 steps) on 16 vCPUs, summing to 25 min.", "Together these used 6.8 vCPU-hours."]}}